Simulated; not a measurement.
{"formula": "K6MgO4", "space_group": "P6_3mc", "property": "infrared spectrum", "method": {"name": "r²SCAN, from the harmonic vibrations at Γ and the Born charges", "program": "dft", "known_error": "In our tests of r²SCAN on 200 measured infrared and Raman lines of 41 crystals, half of the frequencies were within 1.6% and nine in ten within 7%, soft ones worst, but no intensity was compared with a measurement."}, "notes": ["By symmetry, the optical modes are 11E2, seen in Raman spectra alone; 7A1 + 10E1, seen in both Raman and infrared spectra; and 3A2 + 8B1 + 3B2, seen in neither.", "Only a few kinds of bond are examined in naming a mode's motion, so it may also stretch others.", "The lines are at their harmonic, transverse frequencies. Stability away from Γ wasn't calculated. Intensities are areas, averaged over directions and for a mole of the formula as it's written. A relative one has the largest as 100, and is null where symmetry forbids the line. Brackets give the direction of the field that is absorbed. Only the main shares of the kinetic energy are given.", "The remaining notes are on the crystal's structure and ground state.", "The gap in r²SCAN is typically 20 to 30% too narrow, by our tests."], "values": {"infrared_active_lines": 17, "strongest_line_cm-1": 431, "its_intensity_km_per_mol": 925, "total_intensity_km_per_mol": 3791, "highest_polar_longitudinal_frequency_cm-1": 516, "lines": [{"frequency_cm-1": 78, "symmetry": "B2", "relative_intensity": null, "raman_active": false, "kinetic_energy": "K 100%"}, {"frequency_cm-1": 90, "symmetry": "E2", "relative_intensity": null, "raman_active": true, "kinetic_energy": "K 99%"}, {"frequency_cm-1": 93, "symmetry": "E1 (⊥ c)", "relative_intensity": 0, "raman_active": true, "kinetic_energy": "K 97%"}, {"frequency_cm-1": 98, "symmetry": "E2", "relative_intensity": null, "raman_active": true, "kinetic_energy": "K 96%"}, {"frequency_cm-1": 107, "symmetry": "A2", "relative_intensity": null, "raman_active": false, "kinetic_energy": "K 100%"}, {"frequency_cm-1": 111, "symmetry": "E2", "relative_intensity": null, "raman_active": true, "kinetic_energy": "K 95%"}, {"frequency_cm-1": 111, "symmetry": "B1", "relative_intensity": null, "raman_active": false, "kinetic_energy": "K 100%"}, {"frequency_cm-1": 118, "symmetry": "E1 (⊥ c)", "relative_intensity": 0, "raman_active": true, "kinetic_energy": "K 95%"}, {"frequency_cm-1": 125, "symmetry": "E2", "relative_intensity": null, "raman_active": true, "kinetic_energy": "K 99%"}, {"frequency_cm-1": 126, "symmetry": "E1 (⊥ c)", "relative_intensity": 8, "raman_active": true, "kinetic_energy": "K 88%"}, {"frequency_cm-1": 128, "symmetry": "A1 (∥ c)", "relative_intensity": 2, "raman_active": true, "kinetic_energy": "K 94%"}, {"frequency_cm-1": 135, "symmetry": "A2", "relative_intensity": null, "raman_active": false, "kinetic_energy": "K 79%, O 21%"}, {"frequency_cm-1": 138, "symmetry": "B1", "relative_intensity": null, "raman_active": false, "kinetic_energy": "K 68%, O 17%"}, {"frequency_cm-1": 145, "symmetry": "E2", "relative_intensity": null, "raman_active": true, "kinetic_energy": "K 70%, O 22%"}, {"frequency_cm-1": 149, "symmetry": "A1 (∥ c)", "relative_intensity": 8, "raman_active": true, "kinetic_energy": "K 90%"}, {"frequency_cm-1": 161, "symmetry": "A1 (∥ c)", "relative_intensity": 4, "raman_active": true, "kinetic_energy": "K 93%"}, {"frequency_cm-1": 168, "symmetry": "B2", "relative_intensity": null, "raman_active": false, "kinetic_energy": "K 60%, O 40%"}, {"frequency_cm-1": 170, "symmetry": "E1 (⊥ c)", "relative_intensity": 1, "raman_active": true, "kinetic_energy": "K 97%"}, {"frequency_cm-1": 175, "symmetry": "B1", "relative_intensity": null, "raman_active": false, "kinetic_energy": "K 87%"}, {"frequency_cm-1": 177, "symmetry": "E2", "relative_intensity": null, "raman_active": true, "kinetic_energy": "K 88%"}, {"frequency_cm-1": 185, "symmetry": "E1 (⊥ c)", "relative_intensity": 64, "raman_active": true, "kinetic_energy": "K 63%, O 32%"}, {"frequency_cm-1": 194, "symmetry": "B1", "relative_intensity": null, "raman_active": false, "kinetic_energy": "K 98%"}, {"frequency_cm-1": 196, "symmetry": "E2", "relative_intensity": null, "raman_active": true, "kinetic_energy": "O 71%, K 16%"}, {"frequency_cm-1": 204, "symmetry": "E1 (⊥ c)", "relative_intensity": 64, "raman_active": true, "kinetic_energy": "K 64%, O 35%"}, {"frequency_cm-1": 208, "symmetry": "B2", "relative_intensity": null, "raman_active": false, "kinetic_energy": "O 59%, K 41%", "motion": "turns MgO₄ groups"}, {"frequency_cm-1": 212, "symmetry": "A2", "relative_intensity": null, "raman_active": false, "kinetic_energy": "O 79%, K 21%", "motion": "turns MgO₄ groups"}, {"frequency_cm-1": 215, "symmetry": "E2", "relative_intensity": null, "raman_active": true, "kinetic_energy": "O 63%, K 30%"}, {"frequency_cm-1": 218, "symmetry": "A1 (∥ c)", "relative_intensity": 64, "raman_active": true, "kinetic_energy": "K 47%, O 44%"}, {"frequency_cm-1": 219, "symmetry": "E1 (⊥ c)", "relative_intensity": 21, "raman_active": true, "kinetic_energy": "O 86%", "motion": "turns MgO₄ groups"}, {"frequency_cm-1": 229, "symmetry": "B1", "relative_intensity": null, "raman_active": false, "kinetic_energy": "K 44%, O 42%", "motion": "shifts MgO₄ groups"}, {"frequency_cm-1": 264, "symmetry": "E2", "relative_intensity": null, "raman_active": true, "kinetic_energy": "O 95%", "motion": "bends MgO₄ groups"}, {"frequency_cm-1": 285, "symmetry": "E1 (⊥ c)", "relative_intensity": 1, "raman_active": true, "kinetic_energy": "O 93%", "motion": "bends MgO₄ groups"}, {"frequency_cm-1": 309, "symmetry": "E1 (⊥ c)", "relative_intensity": 9, "raman_active": true, "kinetic_energy": "O 81%, Mg 16%", "motion": "bends MgO₄ groups"}, {"frequency_cm-1": 341, "symmetry": "A1 (∥ c)", "relative_intensity": 16, "raman_active": true, "kinetic_energy": "O 75%, Mg 23%", "motion": "bends MgO₄ groups"}, {"frequency_cm-1": 358, "symmetry": "B1", "relative_intensity": null, "raman_active": false, "kinetic_energy": "O 87%", "motion": "bends MgO₄ groups"}, {"frequency_cm-1": 366, "symmetry": "E2", "relative_intensity": null, "raman_active": true, "kinetic_energy": "O 97%", "motion": "bends MgO₄ groups"}, {"frequency_cm-1": 422, "symmetry": "E2", "relative_intensity": null, "raman_active": true, "kinetic_energy": "Mg 66%, O 33%", "motion": "stretches Mg–O antisymmetrically"}, {"frequency_cm-1": 431, "symmetry": "E1 (⊥ c)", "relative_intensity": 100, "raman_active": true, "kinetic_energy": "Mg 58%, O 40%", "motion": "stretches Mg–O antisymmetrically"}, {"frequency_cm-1": 437, "symmetry": "A1 (∥ c)", "relative_intensity": 7, "raman_active": true, "kinetic_energy": "O 91%", "motion": "stretches Mg–O"}, {"frequency_cm-1": 441, "symmetry": "B1", "relative_intensity": null, "raman_active": false, "kinetic_energy": "O 73%, Mg 26%", "motion": "stretches Mg–O"}, {"frequency_cm-1": 459, "symmetry": "A1 (∥ c)", "relative_intensity": 41, "raman_active": true, "kinetic_energy": "O 58%, Mg 41%", "motion": "stretches Mg–O antisymmetrically"}, {"frequency_cm-1": 464, "symmetry": "B1", "relative_intensity": null, "raman_active": false, "kinetic_energy": "O 70%, Mg 29%", "motion": "stretches Mg–O"}]}, "structure": {"cell": {"a": 8.451, "c": 6.571}, "sites": [["K", "6c", 0.1444, 0.8556, 0], ["K", "6c", 0.4645, 0.5355, 0.322], ["Mg", "2b", "1/3", "2/3", 0.717], ["O", "2b", "1/3", "2/3", 0.0219], ["O", "6c", 0.2016, 0.7984, 0.6172]], "relaxed_in": "r²SCAN", "starting_structure": "a calculated one from the Materials Project"}, "ground_state": {"method": "r²SCAN", "program": "dft", "energy_above_hull_meV_per_atom": 0, "magnetic_order": "none"}, "notes_on_the_results": {"notes": ["The Born charges, as means over directions and each element's atoms, are 1.06 for K, 1.65 for Mg and −2.01 for O."]}, "run_times": {"this_property": ["r²SCAN DFPT Γ-point phonons, permittivity and Born charges with their ground state (22 atoms, 4×4×4 k-mesh, further k-points of its own for the field's response): 73 s on 16 vCPUs (AMD EPYC)."]}}